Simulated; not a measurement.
{"formula": "C10H12Cl4MnN2", "space_group": "P-1", "property": "magnetic ordering temperature, exchange couplings and magnons", "method": {"name": "r²SCAN+rVV10 fit to collinear orders' energies, with a classical Monte Carlo", "program": "The DFT code and UppASD 6.0.2", "known_error": "On insulators in our tests, it came within a quarter of the measured ordering temperature for 8 of 17, and was mostly too high."}, "notes": ["These values belong to the calculated collinear order, which may well not be the real one, and another order would have others.", "The couplings are from the energies of collinear orders, with the relaxed crystal held. 14 runs were made, in cells of up to 116 atoms. The k-meshes have 8 to 18 points.", "The model leaves out anisotropy, which can hold a collinear order against a small gain.", "The Curie–Weiss temperature is much rougher than an ordering temperature, and can have the wrong sign where couplings compete.", "A coupling's neighbours are the number of such pairs that an atom of its first site has, on average.", "With the same couplings, quantum spins S would have mean-field and Curie–Weiss temperatures (S + 1)/S times as large as these classical ones.", "For Cr, Mn, Fe and Ni, r²SCAN's couplings are about 1.2 to 2.2 times too strong (judging by Alaei et al., arXiv:2504.15764). Classical spins order too low, which partly hides that in the temperature.", "The remaining notes are on the crystal's structure and ground state.", "Without a U, the gap in r²SCAN+rVV10 of a compound with moments on an open d shell can be several times too narrow.", "r²SCAN+rVV10 can choose the wrong magnetic order, or give one to a crystal that really has none."], "caution": "Some of these results are doubtful; see the notes after them.", "structure": {"cell": {"a": 7.549, "b": 7.941, "c": 12.203, "alpha": 89.22, "beta": 83.46, "gamma": 80.4}, "sites": [["N", "2i", 0.2055, 0.3346, 0.4153], ["N", "2i", 0.2482, 0.7384, 0.9248], ["H", "2i", 0.0254, 0.5807, 0.6593], ["H", "2i", 0.072, 0.8956, 0.3716], ["H", "2i", 0.0935, 0.5484, 0.9216], ["H", "2i", 0.1247, 0.9488, 0.1861], ["H", "2i", 0.1626, 0.2524, 0.1504], ["H", "2i", 0.1627, 0.1456, 0.8504], ["H", "2i", 0.2175, 0.7308, 0.5216], ["H", "2i", 0.263, 0.0935, 0.6368], ["H", "2i", 0.2818, 0.3965, 0.3581], ["H", "2i", 0.3483, 0.6551, 0.9567], ["H", "2i", 0.4036, 0.929, 0.9236], ["H", "2i", 0.4327, 0.2504, 0.4924], ["Mn", "2i", 0.4459, 0.6752, 0.2204], ["C", "2i", 0.0088, 0.1696, 0.5682], ["C", "2i", 0.0174, 0.0385, 0.1555], ["C", "2i", 0.04, 0.2069, 0.1358], ["C", "2i", 0.0279, 0.3436, 0.4076], ["C", "2i", 0.0743, 0.7393, 0.5157], ["C", "2i", 0.0971, 0.6818, 0.9048], ["C", "2i", 0.1421, 0.015, 0.8644], ["C", "2i", 0.1926, 0.1629, 0.5733], ["C", "2i", 0.2756, 0.8991, 0.9052], ["C", "2i", 0.2898, 0.2477, 0.4947], ["Cl", "2i", 0.1614, 0.602, 0.2001], ["Cl", "2i", 0.391, 0.3196, 0.9552], ["Cl", "2i", 0.4069, 0.9463, 0.3014], ["Cl", "2i", 0.4151, 0.5424, 0.6708]], "relaxed_in": "r²SCAN+rVV10", "starting_structure": "a measured one from the Crystallography Open Database"}, "values": {"curie_temperature_K": null, "mean_field_temperature_K": null, "curie_weiss_temperature_K": 0.24, "model_keeps_the_order": false, "magnon_bandwidth_meV": null, "mean_spins_with_what_they_induce_μB": {"Mn": 5.0}, "chief_couplings": [{"pair": "Mn–Mn", "distance_Å": 6.0, "neighbours": 1, "J_meV": 0.07}, {"pair": "Mn–Mn", "distance_Å": 7.41, "neighbours": 1, "J_meV": 0.0}, {"pair": "Mn–Mn", "distance_Å": 7.55, "neighbours": 2, "J_meV": 0.01}, {"pair": "Mn–Mn", "distance_Å": 7.94, "neighbours": 2, "J_meV": -0.01}, {"pair": "Mn–Mn", "distance_Å": 8.8, "neighbours": 1, "J_meV": 0.0}]}, "ground_state": {"method": "r²SCAN+rVV10", "program": "dft", "energy_above_hull_meV_per_atom": 176, "magnetic_order": "ferromagnetic", "kind_of_order_is_decided_in_this_method": false}, "notes_on_the_results": {"notes": ["They are fitted to E = −Σ J e·e over pairs of unit vectors, so a positive J favours parallel spins. There are 6 couplings, out to 8.8 Å, which take in those of longer bonds. Of the couplings, 1 is too small to tell from none, and taken as none. The fit misses the energies by 0.00 meV per spin, where those energies span 0.12 meV per spin.", "All of one atom's couplings add up to: Mn +0.06 meV.", "Cooled in UppASD, the model ends in another collinear order, 0.03 meV per spin below this order. That gain is 47.7% of the cooled state's energy. In that state the Mn–Mn pairs at 7.41 Å that are parallel in this order have a mean cosine of −1.00, and the Mn–Mn pairs at 7.94 Å that are parallel in this order have a mean cosine of −1.00.", "In a classical Monte Carlo (UppASD) the cooled state orders at 0.21 K, against 0.46 K in mean field. Since that state isn't the collinear order that was calculated, neither of its temperatures is given as a value.", "The remaining notes are on the crystal's structure and ground state.", "Its volume ends 5% smaller than in the measured structure from which it began. The calculation leaves out thermal and zero-point expansion.", "The magnetic order is undecided, since the lowest states are too close to rank with confidence."]}, "run_times": {"this_property": ["r²SCAN+rVV10 single point, 14 runs (spin-polarised): from 12 s (58 atoms, 18 k-points) to 65 s (116 atoms, 12 k-points) on 16 vCPUs, summing to 8.0 min.", "UppASD, classical Heisenberg Monte Carlo temperature scan with the model's ground state (2 spins and 7 couplings per cell, supercells of some thousands of spins): 23 s on 16 vCPUs (Intel Xeon).", "Together these used 2.2 vCPU-hours."]}}